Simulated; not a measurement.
{"formula": "GaAlSb2", "space_group": "P-4m2", "property": "a dopant's or impurity's charge states, levels and formation energy", "of": {"defect": "Fe on Al's site"}, "series": ["Guests on Al's site in GaAlSb2 (P-4m2)", "Fe on Al's site in different crystals"], "results": {"r²SCAN+rVV10": {"method": {"name": "r²SCAN+rVV10 supercell at one k-point, searched from several starting structures in PBEsol, corrected for its size, and set against HSE06's band edges, with the energies of the states that are stable or nearly so from a larger supercell of 96 atoms at four k-points", "program": "VASP 6.6.1 for the supercells and the alignment of the band edges, and our DFT code for the host's permittivities, gap in HSE06 and competing phases, with our own scripts for the search, the relaxations and the size correction", "known_error": "As it's run here, against 45 measured levels of 3d metals on a site (19 in Si or Ge), this method was 0.21 eV off on average, or 17% of the gap (101% at worst), and mostly too high, where guessing mid-gap is 24% off. Any that it didn't find in the gap (8) count as at its edge. That missed our pass mark, since it often mistook the change from one guest to another. As it's run here, 30 levels of 3d metals were 0.19 eV from measured ones on average, or 22% of their mean depth, and mostly too high. Any that it didn't find in the gap (1) count as at its edge. The tests of the method as it's run here weren't blind: the calculation, and our rules for which values count, were refined after results on those cases had been seen, though nothing was fitted to them. With earlier builds and no larger supercell, a blind test passed our mark on 28 levels of Ti to Cu, nearly all in tetrahedral semiconductors, whose depths were 0.18 eV from measured ones on average (21% of the mean depth), though both in gaps of over 3.5 eV were 0.8 eV too high. Formation energies were checked only for 8 interstitial 3d metals in Si, and were 0.43 eV (16%) from measured ones on average, and mostly too low.", "formation_energies": "They are VASP's, all raised by 0.03 eV, which is our DFT code's difference from it on single points at a charge of −1, each with its own elements. That is because VASP's PAW files here are lighter."}, "values": {"host_band_gap_in_HSE06_eV": 1.09, "stable_charges": [0, -1], "transition_levels": [{"charges": "0/-1", "above_valence_band_eV": 0.51, "below_conduction_band_eV": 0.58}], "formation_energy_with_fermi_level_at_valence_band_top_eV": {"+1": 1.57, "0": 1.43, "-1": 1.94, "-2": 3.21}, "formation_energy_with_fermi_level_in_mid_gap_eV": 1.4, "growth_for_these_energies": {"favours_the_defect": "most", "chemical_potentials_from_elements_at_0_K_eV": {"Fe": -0.1, "Al": -0.48}, "in_equilibrium_with": ["elemental Sb", "solid Fe₂Al from Alexandria", "solid AlSb from the Materials Project"]}, "unpaired_electrons": {"0": 5, "-1": 4}, "capture_of_a_carrier": {"check_of_the_relaxation_energy": {"method": "r²SCAN+rVV10 in VASP, on its own structures, corrected for each cell's size", "in_the_first_supercell_at_one_k_point_eV": 0.07, "in_96_atoms_with_four_k_points_eV": 0.05}, "charge_before": 0, "captures": "electron", "zero_phonon_line_eV": 0.58, "relaxation_energy_eV": 0.07, "mean_phonon_energy_meV": null, "huang_rhys_factor": null, "classical_barrier_to_nonradiative_capture_eV": null, "emission_peak_if_radiative_eV": 0.51, "emission_width_at_300_K_eV": 0.14}}, "bader_charges": {"method": "Bader's partition of r²SCAN+rVV10's density in our DFT code, on VASP's structures and spins, in units of e. They are usually much smaller than formal charges.", "by_the_cell's_charge": {"0": {"guest": 0.56, "atom_that_it_replaces": 1.84, "nearest_neighbours": [{"element": "Sb", "count": 4, "mean_charge": -0.8, "in_the_perfect_crystal": -1.12}]}, "−1": {"guest": 0.49, "atom_that_it_replaces": 1.84, "nearest_neighbours": [{"element": "Sb", "count": 4, "mean_charge": -0.82, "in_the_perfect_crystal": -1.12}]}}}, "second_code": {"method": "Our DFT code repeated the stable states in r²SCAN+rVV10 as single points on VASP's structures and spins, with its own PAW files and its own energies of the elements. It then searched each for a lower electronic state, with the spin free and the atoms held. The structures, the band edges, any change in a larger supercell and any hydrogen-like estimate are taken from the first calculation, so those aren't checked.", "levels_above_valence_band": {"(0/−1)": {"VASP_eV": 0.51, "dft_eV": 0.51, "difference_as_percent_of_the_gap": -0.5}}, "formation_energy_from_the_elements_in_mid_gap": {"VASP_eV": 1.74, "dft_eV": 1.77, "difference_as_percent": 1.8}, "search_by_charge": {"0": "It found no state more than 0.05 eV lower.", "−1": "It found no state more than 0.05 eV lower."}}}, "HSE06": {"method": {"name": "HSE06 supercell at one k-point, with the atoms relaxed from where r²SCAN+rVV10 left them after a search in PBEsol, and corrected for its size, with r²SCAN+rVV10's changes of energy in a larger supercell of 96 atoms at four k-points", "program": "Our DFT code, after the semilocal runs in VASP 6.6.1, with our own scripts for the search, the relaxations and the size correction", "known_error": "As it's run here, against 45 measured levels of 3d metals on a site (19 in Si or Ge), this method was 0.18 eV off on average, or 16% of the gap (101% at worst), where guessing mid-gap is 24% off. Any that it didn't find in the gap (7) count as at its edge. That missed our pass mark, since it often mistook the change from one guest to another. As it's run here, 30 levels of 3d metals were 0.18 eV from measured ones on average, or 21% of their mean depth. Any that it didn't find in the gap (5) count as at its edge. The tests of the method as it's run here weren't blind: the calculation, and our rules for which values count, were refined after results on those cases had been seen, though nothing was fitted to them."}, "values": {"host_band_gap_eV": 1.09, "stable_charges": [0, -1], "transition_levels": [{"charges": "0/-1", "above_valence_band_eV": 0.12, "below_conduction_band_eV": 0.97}]}}, "DD-RSH-CAM": {"method": {"name": "DD-RSH-CAM supercell at one k-point, with the atoms relaxed from where r²SCAN+rVV10 left them after a search in PBEsol, and also from where the other hybrid did, and corrected for its size, with r²SCAN+rVV10's changes of energy in a larger supercell of 96 atoms at four k-points", "program": "Our DFT code, after the semilocal runs in VASP 6.6.1, with our own scripts for the search, the relaxations and the size correction", "known_error": "As it's run here, against 42 measured levels of 3d metals on a site (19 in Si or Ge), this method was 0.23 eV off on average, or 19% of the gap (89% at worst), where guessing mid-gap is 24% off. Any that it didn't find in the gap (7) count as at its edge. That missed our pass mark, since it often mistook the change from one guest to another. It gave no value for 3 more. As it's run here, 27 levels of 3d metals were 0.44 eV from measured ones on average, or 51% of their mean depth. We count that as a miss. Any that it didn't find in the gap (7) count as at its edge. It gave no value for 3 more, which may be the harder ones. The tests of the method as it's run here weren't blind: the calculation, and our rules for which values count, were refined after results on those cases had been seen, though nothing was fitted to them."}, "values": {"host_band_gap_eV": 1.16, "stable_charges": [0, -1], "transition_levels": [{"charges": "0/-1", "above_valence_band_eV": 0.2, "below_conduction_band_eV": 0.97, "doubt": "Its hole may be widely spread, which in so small a cell makes it too deep"}]}}}, "agreement": "The functionals r²SCAN+rVV10, HSE06 and DD-RSH-CAM agree that this defect can turn negative (an acceptor level), and that it is stable at a charge of 0 and −1. A level counts here however deep it is, and needn't dope the crystal. The one level that can be compared is (0/−1): r²SCAN+rVV10, HSE06 and DD-RSH-CAM put it 47%, 11% and 17% of the way up their gaps, and differ by 36% of the gap. These results aren't independent: the hybrids start from r²SCAN+rVV10's structures and spins, or from each other's, and try no other charge, and r²SCAN+rVV10 takes HSE06's band edges. At a charge of 0 their spins differ, with a net moment of 5 μB in r²SCAN+rVV10, 5 μB in HSE06 and 3 μB in DD-RSH-CAM.", "formation_energy_from_the_elements_in_mid_gap": {"about": "The guest comes from its element at 0 K, and any atom that it replaces returns to its own, so no compound limits their chemical potentials. The Fermi level is in the middle of HSE06's gap, and each method has its own lowest charge there. The elements have r²SCAN's structures and magnetic orders in each method, but for weak moments and moves worth under 0.05 eV, and any change that r²SCAN found in a larger supercell is added in each. Unless it's noted otherwise, the r²SCAN and rev-vdW-DF2 values are VASP's, shifted by our DFT code's difference from it on single points in r²SCAN. The HSE06 value comes from the same code and supercells as its levels, with no dispersion forces. The rev-vdW-DF2 value comes from single points in VASP on r²SCAN's structures and spins, at each charge within 0.5 eV of the lowest in r²SCAN. HSE06's and rev-vdW-DF2's formation energies haven't been checked against measurements. HSE06's value rests on elemental Fe, and a hybrid is poorly suited to a magnetic metal.", "r²SCAN+rVV10": {"program": "VASP, shifted towards our DFT code", "charge": -1, "energy_eV": 1.77}, "HSE06": {"program": "our DFT code", "charge": -1, "energy_eV": 1.07, "by_charge_with_fermi_level_at_valence_band_top_eV": {"0": 1.5, "−1": 1.62}}, "rev-vdW-DF2": {"program": "VASP, shifted towards our DFT code", "charge": -1, "energy_eV": 1.91}, "agreement": {"on_the_sign": "they agree", "spread_eV": 0.84, "spread_as_percent_of_the_mean_size": 53}}, "explaining_quantities": {"about": "These are for the first supercell, and the charges that came out stable, except those whose energy is only an estimate. Each functional relaxes from the last one's structure, and stops once it's predicted to gain under 8 meV more (16 in r²SCAN, after its first step), so distances may be a few hundredths of an Å off its own minimum, or still the last one's. One k-point can split bonds that should be equal, by as much as 6% for a soft centre in a narrow gap, and so a splitting of that size doesn't show a real distortion. A guest's move off its site may be false too. Orbitals are Kohn–Sham ones at the supercell's one k-point, which misses the band edges, and count from that functional's own valence-band top with no correction for the cell's charge, so they aren't transition levels. The nearest atoms needn't all be bonded.", "host_band_edges_on_r²SCAN+rVV10's_structure_with_the_mean_potentials_aligned": {"r²SCAN+rVV10": {"valence_band_top_eV": 0.0, "conduction_band_bottom_eV": 0.73}, "HSE06": {"valence_band_top_eV": -0.23, "conduction_band_bottom_eV": 0.86}}, "host_static_permittivity_in_r²SCAN_principal_values": [13.6, 13.6, 13.6], "r²SCAN+rVV10": {"moments_and_shares": "within VASP's atomic spheres", "nearest_atoms_of_the_replaced_atom_Å": {"Sb": [2.66, 2.66, 2.66, 2.66]}, "by_charge": {"0": {"nearest_atoms_Å": {"Sb": [2.6, 2.6, 2.61, 2.61]}, "guest_off_its_site_Å": 0.02, "largest_move_of_a_host_atom_Å": 0.08, "the_cell's_moment_μB": 5, "moment_on_the_guest_μB": 3.47, "highest_filled_orbital": {"eV": -0.01, "percent_on_the_guest": 7}, "lowest_empty_orbital": {"eV": 0.56, "percent_on_the_guest": 78}}, "-1": {"nearest_atoms_Å": {"Sb": [2.59, 2.59, 2.59, 2.59]}, "guest_off_its_site_Å": 0.02, "largest_move_of_a_host_atom_Å": 0.09, "the_cell's_moment_μB": 4, "moment_on_the_guest_μB": 3.22, "highest_filled_orbital": {"eV": 0.09, "percent_on_the_guest": 11}, "lowest_empty_orbital": {"eV": 0.94, "percent_on_the_guest": 85}}}}, "HSE06": {"moments_and_shares": "Hirshfeld's and Voronoi's, in our DFT code", "nearest_atoms_of_the_replaced_atom_Å": {"Sb": [2.65, 2.65, 2.66, 2.66]}, "by_charge": {"0": {"nearest_atoms_Å": {"Sb": [2.63, 2.63, 2.64, 2.64]}, "guest_off_its_site_Å": 0.02, "largest_move_of_a_host_atom_Å": 0.04, "the_cell's_moment_μB": 5, "moment_on_the_guest_μB": 3.77, "highest_filled_orbital": {"eV": -0.08, "percent_on_the_guest": 3}, "lowest_empty_orbital": {"eV": 0.72, "percent_on_the_guest": 34}}, "-1": {"nearest_atoms_Å": {"Sb": [2.64, 2.64, 2.64, 2.64]}, "guest_off_its_site_Å": 0.02, "largest_move_of_a_host_atom_Å": 0.04, "the_cell's_moment_μB": 4, "moment_on_the_guest_μB": 3.56, "highest_filled_orbital": {"eV": 0.0, "percent_on_the_guest": 4}, "lowest_empty_orbital": {"eV": 1.76, "percent_on_the_guest": 22}}}}, "DD-RSH-CAM": {"moments_and_shares": "Hirshfeld's and Voronoi's, in our DFT code", "nearest_atoms_of_the_replaced_atom_Å": {"Sb": [2.65, 2.65, 2.65, 2.65]}, "by_charge": {"0": {"nearest_atoms_Å": {"Sb": [2.67, 2.68, 2.69, 2.7]}, "guest_off_its_site_Å": 0.01, "largest_move_of_a_host_atom_Å": 0.07, "the_cell's_moment_μB": 3, "moment_on_the_guest_μB": 3.77, "highest_filled_orbital": {"eV": -0.17, "percent_on_the_guest": 3}, "lowest_empty_orbital": {"eV": 0.31, "percent_on_the_guest": 4}}, "-1": {"nearest_atoms_Å": {"Sb": [2.68, 2.68, 2.69, 2.69]}, "guest_off_its_site_Å": 0.02, "largest_move_of_a_host_atom_Å": 0.05, "the_cell's_moment_μB": 4, "moment_on_the_guest_μB": 3.81, "highest_filled_orbital": {"eV": -0.02, "percent_on_the_guest": 4}, "lowest_empty_orbital": {"eV": 1.86, "percent_on_the_guest": 3}}}}}, "structure": {"host": {"relaxed_in": "r²SCAN+rVV10", "relaxed_by": "our DFT code", "cell": {"a": 4.338, "c": 6.129}, "sites": [["Ga", "1a", 0, 0, 0], ["Al", "1c", 0.5, 0.5, 0.5], ["Sb", "2g", 0, 0.5, 0.2487]], "starting_structure": "an ordered model of a disordered alloy, made by putting other elements into a structure from the Materials Project or the Crystallography Open Database and relaxing it with the learned potential PET-OMat"}, "defect_in_r²SCAN+rVV10": {"supercell_vectors_Å": [[-4.338, -8.677, -6.129], [4.338, -8.677, 6.129], [-8.677, 4.338, 6.129]], "the_16_nearest_atoms_from_the_guest_by_charge_Å": {"0": [["Sb", 2.1, -0.01, -1.53], ["Sb", -2.11, 0.0, -1.52], ["Sb", -0.01, -2.15, 1.48], ["Sb", 0.0, 2.14, 1.49], ["Ga", 2.15, -2.18, 3.03], ["Ga", 2.16, 2.17, 3.03], ["Ga", -2.16, 2.17, 3.03], ["Al", 4.32, -0.01, -0.03], ["Ga", -2.17, -2.18, 3.04], ["Al", -4.33, 0.0, -0.03], ["Ga", 2.17, 2.15, -3.08], ["Al", 0.01, 4.33, -0.03], ["Ga", -2.16, 2.16, -3.08], ["Ga", -2.16, -2.16, -3.08], ["Al", 0.0, -4.34, -0.03], ["Ga", 2.17, -2.17, -3.08]], "-1": [["Sb", 0.0, 2.12, 1.49], ["Sb", -2.1, -0.02, -1.51], ["Sb", -0.01, -2.12, 1.48], ["Sb", 2.09, -0.01, -1.53], ["Al", 4.3, -0.01, -0.04], ["Ga", -2.15, 2.17, 3.04], ["Ga", 2.12, -2.2, 3.03], ["Ga", 2.13, 2.19, 3.04], ["Al", 0.0, 4.31, -0.01], ["Ga", -2.18, 2.12, -3.06], ["Al", -4.32, -0.01, -0.04], ["Ga", -2.15, -2.19, 3.04], ["Al", 0.0, -4.33, 0.0], ["Ga", 2.18, 2.13, -3.08], ["Ga", -2.19, -2.15, -3.06], ["Ga", 2.18, -2.15, -3.07]]}}}, "notes": {"on all the methods": ["Charges from +1 to −3 were calculated, in a supercell of 48 atoms whose images lie 11.5 Å apart. There, at one mean-value k-point, away from Γ, VASP relaxed 41 defect structures with PBEsol, and then, with r²SCAN+rVV10, the best at each charge that the defect held. A relaxation stops, often at its first step in the second functional, once it is predicted to gain under 4 meV more in the first or 8 meV in the second (16 after its first step), and that gain is counted. One that runs out of steps may have up to 50 meV left. The size correction (after Kumagai and Oba) uses a static permittivity of 13.6. Of the structures in PBEsol, 16 began from random distortions, at charges of +1, 0, −1 and −2. Where PBEsol left other forms near the best there, the lowest few were relaxed in r²SCAN+rVV10 too. That stage found no clearly lower state that is counted.", "Only the nearest neighbours are listed, so longer bonds may be left out.", "Every value leaves out spin–orbit coupling, which in r²SCAN+rVV10 narrows the host's gap by 0.21 eV (28%).", "The host was relaxed with its symmetry kept. On a coarser k-mesh that both codes took, VASP's gap with the supercell's PAW files differs from our DFT code's in HSE06 by +0.032 eV (+2.9%), and in DD-RSH-CAM by +0.132 eV (+11.2%). The conduction-band bottom is set by our DFT code's gap, so depths below it from VASP's cells would change by as much against VASP's own.", "DD-RSH-CAM's share of exact exchange comes from the electronic permittivity in r²SCAN, and wasn't made self-consistent. Fitted to the screening in the random-phase approximation on r²SCAN's bands, its inverse range is 1.15 Å⁻¹.", "The search can still miss a lower structure. In 91 settled defects of a random sample, twelve further random starting structures at each charge that they held lowered the least energy at some Fermi level by over 0.1 eV in 11, in r²SCAN's first supercell. The median of those falls was 0.4 eV (17% of the gap), and the largest 1.9 eV. Counting unstable charges too, 27 of 424 states fell by over 0.1 eV. This record's values include no such further random structures.", "To scale any error here, 0.1 eV is 9.1% of this crystal's gap in HSE06. The tests and other runs of ours that the methods' notes cite mostly used earlier builds of the programs."], "on r²SCAN+rVV10": ["Aligned by the mean electrostatic potential, HSE06's valence-band top lies 0.23 eV below r²SCAN+rVV10's, and its conduction-band bottom 0.13 eV above r²SCAN+rVV10's, whose gap is 0.73 eV with the supercell's settings. Unless it is said below, a deep level stays put while those edges move, so its depth changes by that edge's shift.", "With r²SCAN+rVV10, VASP also relaxed the states that are stable or nearly so in a larger supercell, of 96 atoms whose images lie 15.0 Å apart, and corrected them likewise. That changed their energies by +0.13 eV at +1, +0.05 eV at 0, +0.01 eV at −1 and −0.01 eV at −2. In that cell they and the perfect crystal were last relaxed with four k-points in place of one, which by itself changed their energies by up to 0.04 eV, except that a state with a trapped or a widely spread carrier kept one, and takes that change from a state without it. The results include those changes, while the structures and the relaxation that follows a capture are the first cell's. Any other charge takes the change of the nearest one that was repeated. Counting from the valence-band top, the first cell alone gave (0/−1) at 0.55 eV.", "No positive state was found to be stable in the gap (though the crossing (+1/0) lies only 0.14 eV inside the valence band).", "At a charge of −1, with four unpaired electrons and 93% of the atoms' spin on one Fe, it has 4 Sb at 2.59 Å, where Al had 4 Sb at 2.66 Å. At a charge of 0, with five unpaired electrons and 85% of the atoms' spin on one Fe, it has 4 Sb at 2.61 Å, where Al had 4 Sb at 2.66 Å.", "These energies put the crystal 4 meV per atom above its competing phases of other formulas, which is within the functional's error, so it is taken as level with them, which narrows the chemical potentials' range or fixes them.", "At a charge of 0 the defect can capture an electron from the conduction-band bottom, which frees 0.58 eV. The atoms then move, by 1.1 amu^½ Å in mass-weighted distance, and give 0.07 eV to phonons, so the emission peaks at 0.51 eV. Of that relaxation, 0.02 eV is the correction for the cell's size, mostly for the ions' polarisation beyond it. The motion and its forces are only those within the cell. They relax too little within the cell for the phonons' energy to be told from noise, but by a classical estimate the band is 0.14 eV wide at half its height at 300 K. As it came, that energy is 25 meV, for a Huang–Rhys factor of 2.8, which is only for information. The two states' parabolas cross 0.96 eV up, which is the classical barrier to capture without light. Any error in HSE06's gap passes into these energies. This isn't the light of a transition within Fe's own d or f shells, which wasn't calculated. With so little relaxation the barrier can't be told from noise either. In our tests of an earlier version of this method in GaN, emission peaks were 0.15 to 0.9 eV too low, or 4 to 26% of its gap.", "Where Fe has a partly filled d or f shell, its levels are less sure, since r²SCAN misplaces such a shell.", "With the Fermi level at the valence-band top, the formation energy is 5.45 eV at a charge of −3. By these runs that charge is never stable, and in a larger cell the defect may not keep it.", "At a charge of +1, where it isn't stable, the last carriers may be the band's own, which only so small a cell holds near the defect.", "The chemical potentials rest on energies at 0 K in r²SCAN+rVV10, by our DFT code, of the elements, the host and any competing phases, each relaxed within its symmetry and searched for lower magnetic states in small cells. Those phases were picked from lists of known and predicted crystals by earlier calculations and learned potentials' estimates, so one may have been missed. Unmeasured cells that seem to be only the host with a little of the guest weren't counted.", "The potentials depend on a compound of which our lists have no measured structure. If it isn't really so stable, the defect would usually cost less."], "on HSE06": ["Our DFT code then relaxed the perfect cell and five of the defect's structures in HSE06, on the same lattice but without dispersion forces. The perfect cell's atoms moved by up to 0.01 Å, which gained 0.00 eV, and the defect's structures were given the same moves beforehand. The valence-band top and the gap of 1.09 eV are HSE06's by our DFT code for the crystal's own cell, whose atoms were relaxed likewise, but on a k-mesh and with its symmetry kept. That hardly changed the gap.", "At each structure's end our DFT code searched for a lower electronic state, with the net spin free. The atoms were held in that search, so it can miss a state that is lower only once they have moved. At a charge of 0 it found a state 0.03 eV lower, with a net moment of 3.0 μB, which isn't counted, since a carrier is in a band or a wide orbital there, which gains too much by exchange with itself in so small a cell.", "With r²SCAN+rVV10, VASP also relaxed the states that are stable or nearly so in a larger supercell, of 96 atoms whose images lie 15.0 Å apart, and corrected them likewise. That changed their energies by +0.13 eV at +1, +0.05 eV at 0, +0.01 eV at −1 and −0.01 eV at −2. In that cell they and the perfect crystal were last relaxed with four k-points in place of one, which by itself changed their energies by up to 0.04 eV, except that a state with a trapped or a widely spread carrier kept one, and takes that change from a state without it. HSE06 wasn't run in that cell, and its energies at those charges are given the same changes. Any other charge takes the change of the nearest one that was repeated.", "As the Fermi level rises through the gap, the defect's charge goes from 0 to −1. (0/−1) lies 0.12 eV above the valence-band top and 0.97 eV below the conduction-band bottom. No positive state was found to be stable in the gap.", "Counting from the valence-band top, the study from r²SCAN+rVV10's energies, in the same gap, has (0/−1) at 0.51 eV.", "At a charge of −1, with four unpaired electrons and 89% of the atoms' spin on one Fe, it has 4 Sb at 2.64 Å, where Al had 4 Sb at 2.66 Å. At a charge of 0, with five unpaired electrons and 75% of the atoms' spin on one Fe, it has 4 Sb at 2.64 Å, where Al had 4 Sb at 2.66 Å.", "In HSE06 some of the charge is in a band at a charge of +1 and −3, so those are left out.", "The defect's own relaxation in HSE06 gained 0.03 eV at 0, 0.06 eV at −1 and 0.04 eV at −2.", "Where Fe has a partly filled d or f shell, its levels are less sure, since its starting structures and spins come from semilocal functionals, and a hybrid too can misplace such a shell."], "on DD-RSH-CAM": ["Our DFT code then relaxed the perfect cell and six of the defect's structures in DD-RSH-CAM, on the same lattice but without dispersion forces. The perfect cell's atoms moved by up to 0.02 Å, which gained 0.02 eV, and the defect's structures were given the same moves beforehand. The valence-band top and the gap of 1.16 eV are DD-RSH-CAM's by our DFT code for the crystal's own cell, whose atoms were relaxed likewise, but on a k-mesh and with its symmetry kept. That narrowed the gap by 0.01 eV. DD-RSH-CAM's share of exact exchange falls from 100% at short range to 8% at long range, which is the inverse of the crystal's electronic permittivity, and is half way between at 0.4 Å.", "A carrier is widely spread in the hybrid. In so small a cell such a hole's exchange with itself and the size correction tend to make its level too deep, and it may really be shallow.", "At each structure's end our DFT code searched for a lower electronic state, with the net spin free. The atoms were held in that search, so it can miss a state that is lower only once they have moved. At a charge of 0 the state that counts is that search's, with three unpaired electrons, and lies 0.11 eV below the state with five unpaired electrons from which the search began, which is part of its gain on relaxing.", "At a charge of 0 the defect was also relaxed from the structure and spin that it has in HSE06, which gave no clearly lower state that it holds tightly.", "With r²SCAN+rVV10, VASP also relaxed the states that are stable or nearly so in a larger supercell, of 96 atoms whose images lie 15.0 Å apart, and corrected them likewise. That changed their energies by +0.13 eV at +1, +0.05 eV at 0, +0.01 eV at −1 and −0.01 eV at −2. In that cell they and the perfect crystal were last relaxed with four k-points in place of one, which by itself changed their energies by up to 0.04 eV, except that a state with a trapped or a widely spread carrier kept one, and takes that change from a state without it. DD-RSH-CAM wasn't run in that cell, and its energies at those charges are given the same changes. Any other charge takes the change of the nearest one that was repeated.", "As the Fermi level rises through the gap, the defect's charge goes from 0 to −1. (0/−1) lies 0.20 eV above the valence-band top and 0.97 eV below the conduction-band bottom. No positive state was found to be stable in the gap.", "Counting from the valence-band top, the study from r²SCAN+rVV10's energies, in HSE06's gap of 1.1 eV, has (0/−1) at 0.51 eV. That puts (0/−1) 0.58 eV below HSE06's conduction-band bottom.", "At a charge of −1, with four unpaired electrons and 95% of the atoms' spin on one Fe, it has 4 Sb at 2.69 Å, where Al had 4 Sb at 2.65 Å. At a charge of 0, with three unpaired electrons and 83% of the atoms' spin on one Fe, it has 4 Sb at 2.68 Å, where Al had 4 Sb at 2.65 Å.", "In DD-RSH-CAM some of the charge is in a band at a charge of +1, −2 and −3, so those are left out.", "The defect's own relaxation in DD-RSH-CAM gained 0.27 eV at 0 and 0.19 eV at −1. At a charge of 0 a carrier has a wide orbital, which in so small a cell gains up to 0.14 eV too much by exchange with itself, so it may be bound that much less.", "The following capture's numbers are only for information, and aren't settled, since a carrier has a wide orbital, which so small a cell confines. At a charge of 0 the defect can capture an electron from the conduction-band bottom, which frees 0.97 eV. The atoms then move, by 0.9 amu^½ Å in mass-weighted distance, and give 0.04 eV to phonons, so the emission peaks at 0.93 eV. They relax too little within the cell for the phonons' energy to be told from noise, but by a classical estimate the band is 0.10 eV wide at half its height at 300 K. As it came, that energy is 32 meV, for a Huang–Rhys factor of 1.2, which is only for information. The two states' parabolas cross 5.8 eV up, which is the classical barrier to capture without light. Any error in DD-RSH-CAM's gap passes into these energies.", "Where Fe has a partly filled d or f shell, its levels are less sure, since its starting structures and spins come from semilocal functionals, and a hybrid too can misplace such a shell."]}, "run_times": ["HSE06 single point, with a search for lower states, in our DFT code (48 atoms): 224 s on 8 vCPUs (AMD EPYC).", "HSE06 relaxation, with a search for lower states, in our DFT code, 6 runs (48 atoms): 520 to 1,530 s each on 8 vCPUs (AMD EPYC, Intel Xeon).", "HSE06 band edges of the host in our DFT code, 2 runs (4 atoms): 9 to 11 s each on 16 vCPUs (AMD EPYC).", "HSE06 relaxation of the host's own cell in our DFT code (4 atoms): 20 s on 8 vCPUs (Intel Xeon).", "DD-RSH-CAM single point, with a search for lower states, in our DFT code, 2 runs (48 atoms): 309 to 1,476 s each on 8 vCPUs (AMD EPYC).", "DD-RSH-CAM relaxation, with a search for lower states, in our DFT code, 7 runs (48 atoms): 219 to 9,826 s each on 8 vCPUs (AMD EPYC, Intel Xeon).", "DD-RSH-CAM band edges of the host in our DFT code, 2 runs (4 atoms): 13 to 17 s each on 16 vCPUs (AMD EPYC).", "DD-RSH-CAM relaxation of the host's own cell in our DFT code (4 atoms): 11 s on 8 vCPUs (AMD EPYC).", "HSE06 single point of a reference in our DFT code, 2 runs (1 atoms): 7 to 43 s each on 8 vCPUs (AMD EPYC).", "r²SCAN+rVV10 single point, with a search for lower states, in our DFT code, 3 runs (48 atoms): 108 to 169 s each on 8 vCPUs (AMD EPYC, Intel Xeon).", "r²SCAN+rVV10 single point of a reference in our DFT code, 2 runs (1 atoms): 3 to 4 s each on 8 vCPUs (AMD EPYC)."]}